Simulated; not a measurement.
{"formula": "PdCuAl3", "space_group": "P3m1", "property": "optical response and colour of a metal", "method": {"name": "r²SCAN", "program": "dft", "known_error": "In our tests on 21 metals, its reflectance near 633 nm missed the measured one by 4 percentage points in the median, but by 19 to 28 in copper, TiN and AuAl₂, and in an earlier test by 38 in VN."}, "notes": ["The spectrum is that of independent particles, without local fields or spin–orbit coupling. The free electrons' damping isn't calculated, but taken as 0.1 eV. The transitions between bands are smeared by 0.1 eV, and their lifetimes, which would smooth peaks and dips, are left out.", "A reflectance is a flat surface's at normal incidence, and the colour is that of its mirror reflection in daylight. They and ε are means over polarisations. The film is free-standing and has that mean ε, and the sunlight is AM1.5G. The sphere is far smaller than the wavelength, and a value for a range is a mean over photon energy. The dip is the lowest clear local minimum from 390 to 750 nm, and its place is only rough.", "r²SCAN puts the filled d bands of Cu too high, so any transitions from them begin too low, in a true metal by some tenths of an eV.", "The lowest plasmon is taken as the first energy at which ε₁ rises through zero with an ε₂ under 2, or under 5 if that zero is sharp. The strongest peak of energy loss can lie far higher. Over 8 eV ε₁ often grazes zero, so the plasmon can be many eV wide, and another zero could have counted. Its energy hasn't been tested against measurement."], "structure": {"cell": {"a": 4.185, "c": 5.038}, "sites": [["Pd", "1a", 0, 0, 0], ["Cu", "1b", "1/3", "2/3", 0.3054], ["Al", "1a", 0, 0, 0.5045], ["Al", "1b", "1/3", "2/3", 0.7935], ["Al", "1c", "2/3", "1/3", 0.1491]], "relaxed_in": "r²SCAN", "starting_structure": "a guess, made by putting other elements into another crystal's structure, and relaxing or resizing it with learned potentials"}, "values": {"unscreened_plasma_energy_of_free_electrons_eV": 5.89, "least_unscreened_plasma_energy_over_polarisations_eV": 5.19, "polarisation_of_plasmon_and_onset": "across c", "lowest_plasmon_eV": 16.65, "interband_onset_eV": null, "reflectance_percent": {"450 nm": 51, "550 nm": 52, "633 nm": 48, "650 nm": 47}, "permittivity_at_633_nm": {"ε1": 6.1, "ε2": 18}, "dip_in_reflectance": {"wavelength_nm": 720, "reflectance_percent": 45}, "interband_ε2": {"0.5 eV": 24, "0.75 eV": 11, "1 eV": 11, "1.25 eV": 14, "1.5 eV": 15, "2 eV": 18, "3 eV": 16, "5 eV": 6.1}, "colour_CIELAB": {"L*": 77, "a*": -4, "b*": 0, "C*": 4}, "sunlight_absorbed_by_an_opaque_piece_percent": 43, "daylight_through_a_10_nm_film_percent": 22, "width_of_hyperbolic_range_eV": 0.0, "absorption_of_a_small_sphere_in_water_um2_per_um3": {"400 to 700 nm": 13, "700 to 1350 nm": 7.9}, "mean_interband_ε2_from_800_to_2500_nm": 14}, "ground_state": {"method": "r²SCAN", "program": "dft", "energy_above_hull_meV_per_atom": 0, "magnetic_order": "none"}, "notes_on_the_results": {"notes": ["The free electrons' plasma energy is 5.89 eV (6.2 across c and 5.2 along c). The plasmon is given for light polarised across c, where the crystal conducts best. That polarisation's ε₁ first rises through zero at 1.54 eV, but with an ε₂ of 12 that is too damped to count as a plasmon. The lowest zero that is sharp, or has little loss, is the plasmon at 16.65 eV.", "Up to 8 eV, the mean ε₂ of the transitions between bands has local peaks of 21 at 2.3 eV and 19 at 3.4 eV. For light polarised across c, the ε₂ of the transitions between bands is already over 1 at 0.3 eV, the lowest energy that is looked at, so no onset is given. A clear window, in which it stays under 1 just above the plasmon, is looked for only where the plasmon lies under 5 eV.", "At 633 nm, depending on the polarisation, it reflects 46% across c and 50% along c, a contrast of 4 points.", "The absorption of a small sphere of it in water has no strong, clear peak between 0.5 and 5 eV, but rises to 85 μm² per μm³ by 5 eV. The sphere's plasmon needs ε₁ near −3.5 and a small ε₂.", "From 2.72 eV to 3.42 eV, ε₁ is negative for one polarisation and positive for another, and that is the widest of several such stretches. But to count as hyperbolic it has to be larger in size than ε₂ in both, and no such range is 0.05 eV wide. Within that stretch it comes nearest at 3.35 eV, where ε is −2.6 + 16i across c and 3.5 + 23i along c."]}, "run_times": {"this_property": ["r²SCAN single point with independent-particle optics (5 atoms, 972 k-points, 29 empty bands, k·p interpolation between the k-points): 17 min on 4 vCPUs (AMD EPYC)."]}}